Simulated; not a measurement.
{"formula": "SrSn(PO4)2", "space_group": "C2/c", "property": "doping limits", "method": {"name": "r²SCAN supercells of the charged native defects, at one k-point, corrected for their size, and set against HSE06's band edges", "program": "VASP 6.6.1, with our DFT code for the band edges and the permittivity, and pydefect 0.10.1 for the correction", "known_error": "Where two crystals' limits differed by 0.75 eV or more, the one with the lower value had reached the higher measured carrier density in 26 of 26 p-type pairs, mostly against three oxides, and 36 of 47 n-type ones, and in wide gaps the limits can be too hopeful by 0.7 eV or more."}, "notes": ["The limits are from vacancies of Sr, Sn, P and O; the vacancy of a whole PO₄ ion; interstitial Sr, Sn, P and O; the antisites O on Sr, O on P, O on Sn, Sr on O, P on O, P on Sr, P on Sn, Sn on O, Sn on Sr, Sr on Sn and Sn on P. Of the sites of O, only three were calculated. Net charges are in brackets, with any spin. With its electrons paired, each is taken at its usual charges, or, if it has none, at growing charges of both signs, up to one that is too great for it, and beyond 4 only as far as its ions' full charges lead. Unpaired electrons are tried where one of those states has a level for them. A listed state needn't be the defect's stable one anywhere in the gap, and at a high charge may include carriers that the host traps beside it. No molecular ion was calculated as an interstitial. The supercell has 96 atoms, and its images lie 9.7 Å apart. There, at one mean-value k-point, away from Γ, VASP relaxed 177 defect structures with PBEsol, and then, with r²SCAN, each defect's best at each charge that it held. A relaxation stops, often at its first step in the second functional, once it is predicted to gain under 4 meV more in the first or 8 meV in the second, and that gain is counted. One that runs out of steps may have up to 50 meV left. The size correction (after Kumagai and Oba) uses a static permittivity of 6.5 to 9.5 by axis.", "A limit is the Fermi level at which the first of these native defects costs nothing, and says nothing of whether a dopant dissolves or is shallow.", "The remaining notes are on the crystal's structure and ground state.", "The gap in r²SCAN is typically 20 to 30% too narrow, by our tests."], "caution": "Some of these results are doubtful; see the notes after them.", "values": {"host_band_gap_eV": 5.83, "p_type_limit_above_valence_band_eV": null, "n_type_limit_below_conduction_band_eV": 0.96, "growth_for_these_limits": "the best for each doping", "are_only_lower_bounds": true}, "structure": {"cell": {"a": 16.746, "b": 5.24, "c": 8.133, "beta": 115.98}, "sites": [["Sr", "4e", 0, 0.6796, 0.25], ["Sn", "4c", 0.25, 0.25, 0], ["P", "8f", 0.1416, 0.2383, 0.258], ["O", "8f", 0.0513, 0.2801, 0.1012], ["O", "8f", 0.1416, 0.0197, 0.8544], ["O", "8f", 0.1584, 0.459, 0.3983], ["O", "8f", 0.2209, 0.2297, 0.2127]], "relaxed_in": "r²SCAN", "starting_structure": "a measured one from the Crystallography Open Database"}, "ground_state": {"method": "r²SCAN", "program": "our DFT code", "energy_above_hull_meV_per_atom": 0, "magnetic_order": "none"}, "notes_on_the_results": {"notes": ["Aligned by the mean electrostatic potential, HSE06's valence-band top lies 0.84 eV below r²SCAN's, and its conduction-band bottom 0.30 eV above r²SCAN's, whose gap is 4.69 eV with the supercell's settings. These values leave out spin–orbit coupling, which hardly changes the ground state's gap. The chemical potentials are bounded by the crystal's competing phases, calculated in our DFT code with r²SCAN at 0 K, and by O₂ at 1000 K and 1 bar, with free energies from CODATA and the NIST-JANAF tables. Any lower form of its own formula is ignored.", "p-type limit: not settled, since a calculation gave no energy for interstitial P (3+) and P on Sn (+), which might pin first. The structures that did settle put it at 1.16 eV or more, counted from the valence-band top into the gap. With the Fermi level at that value, the O vacancy (2+) costs nothing. This is with chemical potentials, counted from the elements at 0 K, of −7.61 eV for Sr, −4.21 eV for Sn, −5.17 eV for P and −1.10 eV for O, in equilibrium with O₂ gas at 1000 K and 1 bar, solid Sr₂P₂O₇ from the Materials Project and solid SrSn₄(PO₄)₆ (structure by analogy).", "In that growth, with the Fermi level at the valence-band top, the formation energies, in the order in which the donors would pin it, are −2.32 eV for the O vacancy (2+), −1.67 eV for interstitial Sr (2+), −2.84 eV for Sr on O (4+), −1.65 eV for Sn on O (4+), −1.58 eV for interstitial Sn (4+), −1.78 eV for Sn on O (5+, spin 1/2), −1.07 eV for the PO₄ vacancy (3+), −0.60 eV for Sn on Sr (2+), −0.68 eV for interstitial Sn (3+, spin 1/2), 0.12 eV for interstitial Sn (2+), 0.74 eV for Sr on O (3+, spin 1/2), 1.39 eV for P on O (4+, spin 1/2), 2.07 eV for Sn on O (3+, spin 1/2), 1.39 eV for the PO₄ vacancy (2+, spin 1/2), 1.72 eV for Sr on O (2+), 0.89 eV for Sn on Sr (+, spin 1/2), 3.67 eV for P on O (3+), 3.26 eV for Sn on O (2+), 1.70 eV for the O vacancy (+, spin 1/2), 5.25 eV for P on O (2+, spin 1/2), 2.66 eV for interstitial Sr (+, spin 1/2), 3.31 eV for P on Sr (+), 7.22 eV for O on P (2+, spin 1/2), 4.32 eV for interstitial Sn (+, spin 1/2), 5.19 eV for Sr on O (+, spin 1/2), 10.55 eV for O on Sn (2+), 6.04 eV for O on Sr (+, spin 1/2), 6.86 eV for P on O (+), 6.97 eV for Sn on O (+, spin 1/2), 8.51 eV for O on P (+) and 8.62 eV for O on Sn (+, spin 3/2). Where a defect costs more at a greater charge, by these energies it never takes that charge with the Fermi level in the gap. For P on O (5+), P on O (7+) and Sn on O (6+) there is only a rough estimate from PBEsol, by which each would pin the Fermi level later. Around the O vacancy (2+), its nearest P (at first 1.51 Å away) moves about 0.9 Å outwards.", "n-type limit: 0.96 eV, counted from the conduction-band bottom into the gap. With the Fermi level there, the Sr vacancy (2−) costs nothing. This is in the growth that favours n-type doping most, with chemical potentials, counted from the elements at 0 K, of −5.16 eV for Sr, −0.06 eV for Sn, −1.68 eV for P and −2.80 eV for O, in equilibrium with solid Sr₂P₂O₇ from the Materials Project, solid Sr₂SnO(PO₄)₂ (structure by analogy) and solid Sn₃(PO₄)₂ from the Materials Project. The limit depends on how stable solid Sr₂SnO(PO₄)₂ really is, for which only a predicted structure was used.", "In that growth, with the Fermi level at the conduction-band bottom, the formation energies, in the order in which the acceptors would pin it, are −1.92 eV for the Sr vacancy (2−), −1.14 eV for Sr on Sn (2−), −0.68 eV for Sn on P (3−), −0.11 eV for the Sn vacancy (4−), 1.03 eV for Sn on O (4−), 0.60 eV for interstitial O (2−), 1.26 eV for Sn on O (3−, spin 1/2), 1.18 eV for Sn on O (2−), 2.58 eV for O on Sr (4−), 2.10 eV for the Sn vacancy (3−, spin 1/2), 2.39 eV for Sr on O (2−), 4.18 eV for O on Sr (3−, spin 1/2), 1.50 eV for Sn on P (−), 4.08 eV for O on Sr (2−), 2.36 eV for interstitial O (−, spin 1/2), 2.38 eV for the Sr vacancy (−, spin 1/2), 2.67 eV for Sr on Sn (−, spin 1/2), 2.80 eV for P on O (−), 3.08 eV for Sn on O (−, spin 1/2), 9.52 eV for O on P (3−), 4.04 eV for Sr on O (−, spin 1/2), 8.16 eV for O on Sn (2−), 10.47 eV for O on P (2−, spin 1/2), 6.46 eV for O on Sr (−, spin 1/2), 11.41 eV for O on Sn (−, spin 1/2) and 12.71 eV for O on P (−). Where a defect costs more at a greater charge, by these energies it never takes that charge with the Fermi level in the gap. For the P vacancy (5−), O on P (5−), a lower form of Sr on O (2−), Sr on O (4−), P on O (3−) and a lower form of Sn on O (4−) there is only a rough estimate from PBEsol, by which each would pin the Fermi level later. Around the Sr vacancy (2−), its 8 nearest O (at first 2.61 to 2.74 Å away) move by up to 0.3 Å outwards.", "HSE06 often falls short in a gap this wide. DD-RSH-CAM, a hybrid whose exact exchange follows the crystal's screening in r²SCAN, puts the band edges 8.4 eV apart, by our DFT code and without spin–orbit coupling. In oxides that is often 0.5 eV or more too wide. With its edges in place of HSE06's, the same defects would give an n-type limit of 1.78 eV. That can't be trusted across so large a difference, but the limits from HSE06 are probably too hopeful.", "Interstitial P (5+), interstitial P (4+), O on Sr (2+), O on P (3+), O on Sn (4+), O on Sn (3+), P on Sr (3+) and P on Sr (2+) are left out, since each doesn't hold that charge here, and takes electrons from the valence band or from distant atoms. Sn on P (2−) and Sn on P (4−) are left out, since each doesn't hold that charge here, and gives electrons to the conduction band or to distant atoms. O on P (7−), O on Sn (4−), O on Sn (6−) and O on Sn (3−) are left out, since each gave no energy, so a limit may in truth lie deeper in the gap. Whether a defect holds a charge was tested only in PBEsol or r²SCAN, so a state that is left out might be held with the Fermi level between r²SCAN's band edge and HSE06's. One of the runs for each of O on P (+), P on O (7+), O on Sr (4−), O on Sr (3−, spin 1/2), O on P (−), O on P (3−), O on Sn (2−), P on O (3−) and Sn on O (4−) gave no usable energy, so a cheaper form may have been missed. A hole or an electron in a wide orbital that is made of a band's own states is taken to move with that band's edge from r²SCAN to HSE06. The formation energies above include that change, which is 0.84 eV for O on Sr (+, spin 1/2) and 1.67 eV for O on Sn (2+).", "A self-trapped electron in the perfect crystal, which isn't counted here, costs nothing with the Fermi level 1.01 eV below the conduction-band bottom, so by this method it pins the Fermi level there first."]}, "run_times": {"this_property": ["Our DFT code, r²SCAN single point (24 atoms, 36 k-points): 17 s on 4 vCPUs (AMD EPYC).", "Our DFT code, HSE06 single point (24 atoms, 16 k-points): 40 s on 16 vCPUs (AMD EPYC).", "Our DFT code, r²SCAN single point with band energies (24 atoms, 72 k-points, bands at 4 k-points): 8 s on 16 vCPUs (AMD EPYC).", "Our DFT code, r²SCAN DFPT Γ-point phonons, permittivity and Born charges with their ground state (24 atoms, 36 k-points, further k-points of its own for the field's response): 44 s on 16 vCPUs (AMD EPYC).", "pydefect, finite-size charge corrections, 217 runs: 2 to 11 s each on 4 vCPUs, summing to 12 min.", "Our DFT code, r²SCAN DFPT permittivity and Born charges with their ground state (24 atoms, 36 k-points, further k-points of its own for the field's response): 10 s on 16 vCPUs (AMD EPYC).", "Our DFT code, RPA@r²SCAN dielectric matrix at one q-point with its ground state (24 atoms, 3 k-points, 1,338 empty bands, 150 eV screening cutoff): 30 s on 16 vCPUs (AMD EPYC).", "Our DFT code, DD-RSH-CAM single point (24 atoms, 16 k-points): 55 s on 16 vCPUs (AMD EPYC).", "Its runs, timed or not, include those on the perfect crystal, and any on an element, but not those behind its hull of competing phases."]}}